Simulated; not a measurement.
{"formula": "CsCuMnCl5", "space_group": "C2/c", "property": "Bader charges", "method": {"name": "r²SCAN+U+rVV10 (U = 1.7 eV on Mn), with Bader's analysis of the density", "program": "our DFT code", "known_error": "In our tests on over 100 crystals, our DFT code's and VASP's mean charges of an element differed by 0.01 e in the median, and by about 0.3 e at most, in perchlorates, where our DFT code's match a calculation with all the electrons."}, "notes": ["Sites are numbered by element in the order of the structure's list, and are given only where an element's atoms differ by 0.05 e or more.", "A Bader charge is not an oxidation state: in a salt it's usually smaller, and in an alloy it also counts how the atoms share the space.", "Our own script averages the atoms' charges, and gives any maximum of the density on a bond between two like atoms of a non-metal or metalloid to those atoms.", "The remaining notes are on the crystal's structure and ground state.", "r²SCAN binds monovalent Cu in halides too weakly against divalent Cu and the metal, by 0.3 to 0.5 eV for each Cu atom in our tests against measurement. So it makes the real CuCl, CuBr and CuI unstable, and halides with less Cu too stable.", "r²SCAN+U+rVV10 can choose the wrong magnetic order, or give one to a crystal that really has none."], "caution": "The crystal's structure or ground state is in some doubt; see the notes after the results.", "structure": {"cell": {"a": 8.044, "b": 12.191, "c": 9.211, "beta": 108.8}, "sites": [["Cs", "4e", 0, 0.3382, 0.25], ["Cu", "4e", 0, 0.682, 0.25], ["Mn", "4a", 0, 0, 0], ["Cl", "4e", 0, 0.0617, 0.25], ["Cl", "8f", 0.0689, 0.1978, 0.5904], ["Cl", "8f", 0.1708, 0.431, 0.9336]], "relaxed_in": "r²SCAN+U+rVV10 (U = 1.7 eV on Mn)", "starting_structure": "a calculated one from the Alexandria database"}, "values": {"mean_charges_e": {"Cs": 0.87, "Cu": 0.98, "Mn": 1.49, "Cl": -0.67}, "charges_of_unlike_sites_e": {"Cl1": -0.72, "Cl2": -0.66, "Cl3": -0.65}, "mean_basin_volumes_Å3": {"Cs": 35.1, "Cu": 14.1, "Mn": 11.5, "Cl": 30.6}}, "ground_state": {"method": "r²SCAN+U+rVV10", "program": "our DFT code", "energy_above_hull_meV_per_atom": 92, "magnetic_order": "ferrimagnetic"}, "notes_on_the_results": {"notes": ["The remaining notes are on the crystal's structure and ground state.", "The crystal has moments on Cu, which has no U, and in our tests on such compounds so narrow a gap in r²SCAN+U+rVV10 was typically a seventh of HSE06's."]}, "run_times": {"this_property": ["Our DFT code, r²SCAN+U+rVV10 single point with Bader charges (16 atoms, 100 k-points, spin-polarised): 78 s on 16 vCPUs (Intel Xeon)."]}}